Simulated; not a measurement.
{"formula": "BaCaOsO6", "space_group": "P312", "property": "effective masses", "method": {"name": "r²SCAN without spin–orbit coupling or phonons, as the bare bands' conductivity masses, averaged over each edge's carriers at 300 K", "program": "The DFT code and BoltzTraP2 26.3.1"}, "notes": ["A carrier's mass is the harmonic mean over directions.", "The distance to the next band is the least at one k-point, among the states within 0.1 eV of the edge.", "Spin–orbit coupling on its heavy atoms can change the masses markedly.", "The remaining notes are on the crystal's structure and ground state.", "The gap in r²SCAN is typically 20 to 30% too narrow, by our tests."], "caution": "Some of these results are doubtful; see the notes after them.", "structure": {"cell": {"a": 5.621, "c": 5.424}, "sites": [["Ba", "1a", 0, 0, 0], ["Ca", "1d", "1/3", "2/3", 0.5], ["Os", "1f", "2/3", "1/3", 0.5], ["O", "6l", 0.4052, 0.0576, 0.6966]], "relaxed_in": "r²SCAN", "starting_structure": "a calculated one from the Alexandria database"}, "values": {"electron_mass_mₑ": 1.6, "electron_masses_by_direction_mₑ": {"in the ab plane": 1.9, "along c": 1.2}, "electron_density_of_states_mass_mₑ": 1.5, "effective_density_of_conduction_states_at_300_K_per_cm3": 4.4e+19, "conduction_bottom_at": "Γ", "distance_to_the_next_conduction_band_eV": 0.29, "hole_mass_mₑ": 4.3, "hole_masses_by_direction_mₑ": {"in the ab plane": 4.2, "along c": 4.6}, "hole_density_of_states_mass_mₑ": 3.9, "effective_density_of_valence_states_at_300_K_per_cm3": 1.9e+20, "valence_top_at": "Γ", "distance_to_the_next_valence_band_eV": 0.08}, "ground_state": {"method": "r²SCAN", "program": "dft", "energy_above_hull_meV_per_atom": 37, "magnetic_order": "none"}, "notes_on_the_results": {"on_the_method": {"known_error": "We have no test on bands as narrow as its holes', whose masses depend strongly on the functional, and whose real carriers often hop as small polarons."}}, "run_times": {"this_property": ["r²SCAN single point with band energies, 3 runs (9 atoms, 80 k-points): from 8 s (bands at 12 k-points) to 21 s (bands at 109 k-points) on 4 vCPUs, summing to 44 s.", "r²SCAN single point with band energies, 2 runs (9 atoms, 80 k-points, bands at 320 k-points): 11 s each on 16 vCPUs (AMD EPYC).", "BoltzTraP2, band interpolation and Boltzmann transport (9 atoms, 6 bands, 158 irreducible k-points): 7 s on 4 vCPUs (Intel Xeon).", "Together these used 9.3 vCPU-minutes."]}}